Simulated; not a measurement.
{"material": "In₂Se₃-tet on ZrSeS", "family": "stacked monolayers of unlike semiconductors", "design": {"first": "ZrSeS", "second": "In2Se3-tet"}, "what": "The band offsets of one monolayer on another. The barrier for an electron is the second sheet's conduction edge less the first's, and for a hole the first's valence edge less the second's. Where a sheet's two faces are of different elements, the one named last faces the other sheet. A polar sheet's free structure may be given either way up. No sheet's stability was tested. Structures are Cartesian, in Å.", "method": "Each free sheet is relaxed in r²SCAN+rVV10 within its structure type, after a rough relaxation in PBEsol. Its band edges against the vacuum are HSE06's, with r²SCAN's shift by spin–orbit coupling. A slightly strained common cell, relaxed in r²SCAN+rVV10, adds the dipole that joining makes. It stands for a twisted or incommensurate stack, on which the spacing and binding depend. The sheets' mixing of states and screening of each other are left out, as are excitons, and an alloy is one ordered cell. All is in VASP, without spin polarisation.", "check_against_measurements": {"summary": "No barrier for electrons was scored against a measurement in this family. Five between dichalcogenides of Mo, W or Pt were missed by 0.07 eV on average (Baranowski 2017, Li 2021, Catanzaro 2023, Zhao 2024, Zhang 2025). The one that was found for another sheet, from MoS₂ into BN, is converted from two measurements for holes that disagree (Xing 2020, Huberich 2026), and the calculation is 1.3 eV under their mean. The barrier for holes failed its check, mostly through doubtful measurements that it missed by up to 2.8 eV, as from WSe₂ into SnS₂ (Zribi 2019). It was 0.4 to 0.5 eV too small into BN from three dichalcogenides (Ulstrup 2019, Sushko 2020, Magorrian 2022), and 0.4 too large from MoSe₂ into PbI₂ (Xiao 2020). From WS₂ into GaS it is 0.97 eV, against 0.58 for stoichiometric GaS and 0.92 for a sulphur-poor film (Lu 2021). The least change below is a guess from those misses. No binding energy was checked.", "properties": {"barrier for electrons": {"bar": "unchecked", "least_change_taken_as_resolved": "0.6 eV"}}, "failed": {"barrier for holes": "an error in a change of 1.12 eV, against a bar of 0.35 and 1.07 for predicting no change, mostly through three doubtful measurements among nine"}}, "first": {"name": "ZrSeS", "formula": "ZrSeS", "structure_type": "octahedra, like CdI₂", "edges_against_the_facing_vacuum_eV": {"r2SCAN": {"valence": -6.17, "conduction": -5.092}, "HSE06": {"valence": -6.421, "conduction": -4.932}, "HSE06_with_spin_orbit_shift": {"valence": -6.305, "conduction": -4.929}}, "edges_in_this_cell's_zone": ["Γ", "M"], "gap_eV": 1.376, "least_direct_gap_eV": 1.981, "vacuum_rise_from_far_to_facing_side_eV": -0.084, "before_relaxing": {"symbols": ["S", "Zr", "Se"], "cell": [[3.6751, 0.0, 0.0], [-1.83755, 3.18273, 0.0], [0.0, 0.0, 17.151943]], "positions": [[-0.0, 2.12182, 7.0], [0.0, 0.0, 8.450097], [1.83755, 1.06091, 10.151943]]}, "relaxed": {"symbols": ["S", "Zr", "Se"], "cell": [[3.73564, 0.0, 0.0], [-1.86782, 3.235159, 0.0], [0.0, 0.0, 17.006284]], "positions": [[-0.0, 2.156773, 7.0], [-0.0, 0.0, 8.38677], [1.86782, 1.078386, 10.006284]]}}, "second": {"name": "In2Se3-tet", "formula": "In2Se3", "structure_type": "the polar α form, whose octahedral In is nearer the other sheet for oct, and whose tetrahedral In for tet", "edges_against_the_facing_vacuum_eV": {"r2SCAN": {"valence": -5.31, "conduction": -4.104}, "HSE06": {"valence": -5.556, "conduction": -3.999}, "HSE06_with_spin_orbit_shift": {"valence": -5.501, "conduction": -3.997}}, "edges_in_this_cell's_zone": ["Γ", "Γ"], "gap_eV": 1.504, "least_direct_gap_eV": 1.504, "vacuum_rise_from_far_to_facing_side_eV": -1.433, "before_relaxing": {"symbols": ["Se", "In", "Se", "In", "Se"], "cell": [[4.0348, 0.0, 0.0], [-2.0174, 3.494239, 0.0], [0.0, 0.0, 20.217328]], "positions": [[0.0, 0.0, 7.0], [0.0, 2.329493, 8.199109], [0.0, 2.329493, 10.819109], [2.0174, 1.164746, 12.018218], [0.0, 0.0, 13.217328]]}, "relaxed": {"symbols": ["Se", "In", "Se", "In", "Se"], "cell": [[4.032916, 0.0, 0.0], [-2.016458, 3.492607, 0.0], [0.0, 0.0, 20.744168]], "positions": [[0.0, 0.0, 7.0], [-0.0, 2.328405, 8.237844], [-0.0, 2.328405, 10.748834], [2.016458, 1.164202, 12.42927], [0.0, 0.0, 13.744168]]}}, "alignment": "type II, with electrons in ZrSeS and holes in In₂Se₃-tet, 0.70 eV apart", "barriers_from_first_into_second_eV": {"electron": 0.809, "hole": -0.681}, "stack": {"principal_strains": [[-0.0237, -0.0237], [0.0255, 0.0255]], "spacing_A": 3.371, "rigid_binding_meV_per_A2": 12.87, "rise_of_second_sheet_by_the_dipole_eV": -0.123, "before_relaxing": {"symbols": ["S", "Zr", "Se", "S", "Zr", "Se", "S", "Zr", "Se", "S", "Zr", "Se", "S", "Zr", "Se", "S", "Zr", "Se", "S", "Zr", "Se", "S", "Zr", "Se", "S", "Zr", "Se", "Se", "In", "Se", "In", "Se", "Se", "In", "Se", "In", "Se", "Se", "In", "Se", "In", "Se", "Se", "In", "Se", "In", "Se", "Se", "In", "Se", "In", "Se", "Se", "In", "Se", "In", "Se", "Se", "In", "Se", "In", "Se"], "cell": [[10.941798, 0.0, 0.0], [-5.470899, 9.475876, 0.0], [0.0, 0.0, 27.089452]], "positions": [[-0.0, 2.10575, 10.006284], [0.0, 0.0, 8.619514], [1.823633, 1.052875, 7.0], [-1.823633, 5.264376, 10.006284], [-1.823633, 3.158625, 8.619514], [-0.0, 4.2115, 7.0], [-3.647266, 8.423001, 10.006284], [-3.647266, 6.317251, 8.619514], [-1.823633, 7.370125, 7.0], [3.647266, 2.10575, 10.006284], [3.647266, 0.0, 8.619514], [5.470899, 1.052875, 7.0], [1.823633, 5.264376, 10.006284], [1.823633, 3.158625, 8.619514], [3.647266, 4.2115, 7.0], [-0.0, 8.423001, 10.006284], [-0.0, 6.317251, 8.619514], [1.823633, 7.370125, 7.0], [7.294532, 2.10575, 10.006284], [7.294532, 0.0, 8.619514], [9.118165, 1.052875, 7.0], [5.470899, 5.264376, 10.006284], [5.470899, 3.158625, 8.619514], [7.294532, 4.2115, 7.0], [3.647266, 8.423001, 10.006284], [3.647266, 6.317251, 8.619514], [5.470899, 7.370125, 7.0], [7.344013, 1.523697, 13.345284], [4.999342, 1.072464, 14.583128], [4.999342, 1.072464, 17.094118], [5.780899, 3.328625, 18.774554], [7.344013, 1.523697, 20.089452], [6.562456, 5.584786, 13.345284], [4.217785, 5.133554, 14.583128], [4.217785, 5.133554, 17.094118], [4.999342, 7.389715, 18.774554], [6.562456, 5.584786, 20.089452], [3.436228, 2.877393, 13.345284], [1.091557, 2.426161, 14.583128], [1.091557, 2.426161, 17.094118], [1.873114, 4.682322, 18.774554], [3.436228, 2.877393, 20.089452], [0.31, 0.17, 13.345284], [3.436227, 9.194644, 14.583128], [3.436227, 9.194644, 17.094118], [9.688684, 1.974929, 18.774554], [0.31, 0.17, 20.089452], [2.654671, 6.938483, 13.345284], [0.309999, 6.48725, 14.583128], [0.309999, 6.48725, 17.094118], [1.091557, 8.743411, 18.774554], [2.654671, 6.938483, 20.089452], [-0.471557, 4.23109, 13.345284], [8.12557, 3.779857, 14.583128], [8.12557, 3.779857, 17.094118], [-2.034671, 6.036018, 18.774554], [-0.471557, 4.23109, 20.089452], [-1.253114, 8.292179, 13.345284], [-3.597786, 7.840947, 14.583128], [-3.597786, 7.840947, 17.094118], [2.654671, 0.621232, 18.774554], [-1.253114, 8.292179, 20.089452]]}, "relaxed": {"symbols": ["S", "Zr", "Se", "S", "Zr", "Se", "S", "Zr", "Se", "S", "Zr", "Se", "S", "Zr", "Se", "S", "Zr", "Se", "S", "Zr", "Se", "S", "Zr", "Se", "S", "Zr", "Se", "Se", "In", "Se", "In", "Se", "Se", "In", "Se", "In", "Se", "Se", "In", "Se", "In", "Se", "Se", "In", "Se", "In", "Se", "Se", "In", "Se", "In", "Se", "Se", "In", "Se", "In", "Se", "Se", "In", "Se", "In", "Se"], "cell": [[10.941798, 0.0, 0.0], [-5.470899, 9.475876, 0.0], [0.0, 0.0, 27.093206]], "positions": [[-0.00062, 2.109743, 10.097924], [0.000681, 0.000628, 8.662249], [1.82093, 1.050632, 7.007014], [-1.826028, 5.268074, 10.097845], [9.119054, 3.161542, 8.656146], [0.001027, 4.213857, 7.004717], [-3.643841, 8.420277, 10.097888], [-3.648392, 6.317514, 8.658814], [-1.822948, 7.366022, 7.005793], [3.650021, 2.096285, 10.075579], [3.648397, -0.003107, 8.654069], [5.471161, 1.049133, 7.0], [1.821352, 5.260178, 10.100087], [1.822506, 3.157684, 8.658281], [3.641087, 4.214333, 7.002588], [0.009954, 8.423753, 10.087753], [0.000533, 6.316758, 8.664149], [1.82331, 7.367773, 7.005246], [7.292974, 2.116088, 10.071509], [7.296534, 0.000907, 8.653097], [9.123741, 1.053743, 7.006072], [5.461218, 5.259502, 10.083828], [5.46903, 3.158859, 8.64699], [7.296606, 4.216563, 7.002161], [3.646845, 8.426818, 10.096615], [3.645035, 6.317342, 8.659522], [5.46919, 7.372215, 7.009694], [7.345108, 1.513695, 13.481178], [4.9966, 1.069261, 14.64561], [4.998571, 1.073562, 17.164175], [5.779692, 3.328259, 18.821198], [7.344041, 1.523798, 20.091239], [6.571181, 5.587189, 13.466707], [4.216124, 5.139289, 14.645203], [4.217242, 5.136849, 17.163228], [4.999619, 7.390412, 18.821086], [6.563291, 5.583731, 20.090782], [3.433906, 2.887731, 13.472797], [1.085597, 2.424423, 14.643294], [1.091395, 2.424896, 17.162212], [1.872926, 4.68522, 18.818353], [3.434444, 2.879005, 20.091132], [0.308371, 0.169351, 13.44982], [3.441391, 9.184774, 14.645541], [3.438138, 9.192318, 17.164975], [9.687714, 1.974168, 18.818529], [0.312921, 0.171313, 20.093013], [2.651163, 6.940729, 13.450698], [0.308557, 6.486161, 14.638641], [0.307593, 6.487039, 17.158979], [1.092872, 8.743043, 18.820948], [2.653806, 6.938389, 20.093206], [-0.464357, 4.228659, 13.444599], [8.138165, 3.781976, 14.642933], [8.127282, 3.777473, 17.162036], [-2.034131, 6.034436, 18.819136], [-0.472696, 4.228428, 20.091609], [-1.263009, 8.291174, 13.458725], [-3.601631, 7.848011, 14.646141], [-3.598059, 7.84362, 17.164474], [2.65636, 0.618715, 18.818372], [-1.252583, 8.291559, 20.091417]]}}, "run_times": ["r²SCAN+rVV10 relaxation of a free sheet in VASP, on 9×9 k-points (3 atoms): 398 s on 16 vCPUs (AMD EPYC).", "r²SCAN and HSE06 bands of a free sheet in VASP, on 12×12 k-points, 2 runs (3 to 5 atoms): 125 to 525 s each on 16 vCPUs (Intel Xeon).", "r²SCAN bands of a free sheet with spin–orbit coupling in VASP, on 24×24 k-points, 2 runs (3 to 5 atoms): 272 to 746 s each on 16 vCPUs (AMD EPYC).", "r²SCAN+rVV10 relaxation of a free sheet in VASP, on 8×8 k-points (5 atoms): 721 s on 16 vCPUs (AMD EPYC).", "r²SCAN+rVV10 search for the stack's spacing in VASP, on 2×2 k-points (62 atoms): 976 s on 60 vCPUs (AMD EPYC).", "r²SCAN+rVV10 relaxation of the stack in VASP, on 2×2 k-points (62 atoms): 1,501 s on 60 vCPUs (AMD EPYC).", "r²SCAN+rVV10 energy and dipole of the stack in VASP, on 2×2 k-points (62 atoms): 800 s on 60 vCPUs (AMD EPYC).", "r²SCAN+rVV10 energy and dipole of the stack's lower sheet in VASP, on 2×2 k-points (27 atoms): 269 s on 60 vCPUs (AMD EPYC).", "r²SCAN+rVV10 energy and dipole of the stack's upper sheet in VASP, on 2×2 k-points (35 atoms): 264 s on 60 vCPUs (AMD EPYC)."]}